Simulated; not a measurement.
{"formula": "Mo3Fe", "space_group": "Cmmm", "property": "relaxed structure and formation energy", "method": {"name": "r²SCAN", "program": "dft", "known_error": "On magnetic metals in our tests, it missed measured formation enthalpies by 0.08 eV per atom and volumes by 2% on average. Its competing phases and elements may have used any of our builds. Put on one zero, their energies agreed within 0.13 meV per atom in nine of ten, but about one magnetic run in fifty ended in another state."}, "notes": ["A learned potential took the relaxation's first steps, and DFT finished it. No distortion of lower symmetry was looked for, except any that an order of spins or orbitals brings, so the crystal may be unstable against one.", "The hull is built from a list of measured and predicted phases of these elements, in the same method. Most of those were relaxed by a learned potential and then loosely by DFT, which in a few left the potential's cell as it was.", "In our tests the cohesive energies of 22 transition metals missed by 0.4 eV per atom on average, and a compound carries its elements' errors in proportion.", "The states at the Fermi level are averaged over about 0.1 eV.", "A label such as Mo1 counts that element's sites, in the structure's order.", "The formation energy is relative to bcc Mo and ferromagnetic bcc Fe.", "r²SCAN puts the magnetic metals Cr, Fe and Co too low in energy beside many of their compounds, so one that has been made can seem unstable, most of all where that element is among its competing phases. In our tests, the formation energies of CoSb, Co₂P, Zr₂Co, HfCo₂, FeGe, FeSi and Cr₃Si lay about 0.1 to 0.2 eV per atom above measured ones, but those of Pt's alloys with Cr or Fe (CrPt₃, FePt, FePt₃ and Fe₃Pt) lay about as far below.", "r²SCAN can give a metal moments that are too large, or that the real one lacks, and can choose the wrong order."], "structure": {"cell": {"a": 3.147, "b": 4.322, "c": 8.681}, "sites": [["Mo", "2a", 0, 0, 0], ["Mo", "4l", 0, 0.5, 0.2594], ["Fe", "2d", 0, 0, 0.5]], "relaxed_in": "r²SCAN", "before_relaxation": {"source": "a calculated one from the Alexandria database", "space_group": "Cmmm", "cell": {"a": 3.154, "b": 4.355, "c": 8.677}, "sites": [["Mo", "2a", 0, 0, 0], ["Mo", "4l", 0, 0.5, 0.2612], ["Fe", "2d", 0, 0, 0.5]]}}, "values": {"formation_energy_eV_per_atom": 0.083, "energy_above_hull_meV_per_atom": 83, "cohesive_energy_eV_per_atom": 5.31, "band_gap_eV": 0.0, "states_at_fermi_level_per_eV_per_atom": 0.56, "unenhanced_sommerfeld_coefficient_mJ_per_K2_per_mol_of_atoms": 1.31, "density_g_per_cm3": 9.67, "volume_Å3_per_atom": 14.76, "magnetic_order": "antiferromagnetic", "kind_of_order_is_decided_in_this_method": true, "net_moment_μB_per_formula_unit": 0.0, "dimensions_of_bonding": 3, "is_polar": false, "nearest_neighbours_Å": {"Mo–Fe": 2.62, "Mo–Mo": 2.67}, "neighbours": {"Mo1": "14 Mo (8 at 2.67 to 2.75 and 6 at 3.12 to 3.15 Å)", "Mo2": "4 Fe (2 at 2.62 and 2 at 3.01 Å) and 10 Mo (6 at 2.67 to 2.75 and 4 at 3.12 to 3.15 Å)", "Fe": "8 Mo (4 at 2.62 and 4 at 3.01 Å) and 4 Fe at 2.67 Å"}, "lowest_mixture_of_other_formulas": [{"formula": "Mo", "share_of_atoms": 0.75}, {"formula": "Fe", "share_of_atoms": 0.25}], "energy_above_that_mixture_meV_per_atom": 83}, "notes_on_the_results": {"notes": ["Another structure of this formula, one built by analogy with a form of Mo₃Os, in space group Pm-3n, lies 5 meV per atom above the crystal, which counts as a tie, and has nearly the same volume."]}, "run_times": {"relaxation_and_ground_state": ["The learned potential PET-OMat, first guess at the structure, which DFT may not use (4 atoms): 10 s on 4 vCPUs (AMD EPYC).", "r²SCAN single point, 9 runs: from 5 s (4 atoms, 800 k-points, light settings) to 49 s (8 atoms, 400 k-points, spin-polarised, light settings) on 4 vCPUs, summing to 2.8 min.", "r²SCAN single point, 8 runs (spin-polarised): from 9 s (8 atoms, 486 k-points, light settings) to 29 s (8 atoms, 972 k-points) on 16 vCPUs, summing to 2.2 min.", "r²SCAN relaxation (4 atoms, 576 k-points, spin-polarised, 6 steps): 14 s on 4 vCPUs (AMD EPYC).", "r²SCAN relaxation, 4 runs (spin-polarised): from 12 s (8 atoms, 392 k-points, 5 steps) to 56 s (4 atoms, 3,528 k-points, 5 steps) on 16 vCPUs, summing to 1.7 min.", "r²SCAN single point with band energies (8 atoms, 972 k-points, bands at 330 k-points, spin-polarised): 23 s on 16 vCPUs (AMD EPYC).", "Together these used 82 vCPU-minutes."]}}